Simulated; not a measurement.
{"formula": "Rb5RuO4F2", "space_group": "Amm2", "property": "magnetic ground state among collinear orders", "method": {"name": "r²SCAN", "program": "dft", "known_error": "On insulators without a U in our tests, it told rightly whether a magnet has a net moment or is an antiferromagnet in 124 of 135, missed measured ordered moments by 0.4 μB on average, and gave an order to 9 of 22 that really have none. Its competing phases and elements may have used any of our builds. Put on one zero, their energies agreed within 0.13 meV per atom in nine of ten, but about one magnetic run in fifty ended in another state."}, "notes": ["The moments are spins alone, and a site's is that within a sphere whose radius is about 0.4 of its atom's shortest bond. That holds only a third to three quarters of a 4d or 5d ion's spin.", "A label such as O1 counts that element's sites, in the structure's order."], "caution": "Some of these results are doubtful; see the notes after them.", "values": {"magnetic_order": "antiferromagnetic", "kind_of_order_is_decided_in_this_method": false, "net_moment_μB_per_formula_unit": 0.0, "site_moments_μB": {"Ru": [0.45, -0.45], "O1": [0.07, -0.07], "O2": [0.08, -0.08]}, "list_of_orders_from_another_structure_or_filling": [{"order": "spins opposed in none of the Ru–Ru pairs at 5.98 Å and all at 8.06 Å", "energy_meV_per_magnetic_atom": -0.1}, {"order": "parallel spins", "energy_meV_per_magnetic_atom": 0}, {"order": "no moments", "energy_meV_per_magnetic_atom": 270}, {"order": "spins opposed in half of the Ru–Ru pairs at 5.98 Å and all at 8.06 Å (1.3 μB on Ru)", "energy_meV_per_magnetic_atom": 283}, {"order": "spins opposed in all of the Ru–Ru pairs at 5.98 Å and all at 8.06 Å (1.3 μB on Ru)", "energy_meV_per_magnetic_atom": 284}, {"order": "the ground state's order (spins opposed in all of the Ru–Ru pairs at 5.98 Å and none at 8.06 Å)", "energy_meV_per_magnetic_atom": 284}]}, "structure": {"cell": {"a": 8.058, "b": 9.935, "c": 6.645}, "sites": [["Rb", "2a", 0, 0, 0], ["Rb", "8f", 0.2628, 0.1871, 0.4815], ["Ru", "2b", 0.5, 0, 0.982], ["O", "4c", 0.3192, 0, 0.1491], ["O", "4e", 0.5, 0.142, 0.8055], ["F", "4d", 0, 0.2204, 0.7419]], "relaxed_in": "r²SCAN", "starting_structure": "a calculated one from the Alexandria database"}, "ground_state": {"method": "r²SCAN", "program": "dft", "energy_above_hull_meV_per_atom": 49}, "notes_on_the_results": {"notes": ["By their coarse meshes of k-points, the list's energies can be several meV off.", "The runs in the list of orders had another structure, spin state or filling of the orbitals than the ground state, so their energies don't measure the coupling of its spins.", "The magnetic order is undecided, since the lowest states are too close to rank with confidence. One of them has a net moment of 1.0 μB per formula unit, and the values are for another. Spins are opposed in all of the Ru–Ru pairs at 5.98 Å and in none at 6.65 Å. The spins form alternating (010) layers, 5.0 Å apart.", "This is the lowest state found from eight collinear starts. The list's distances and energies, per Ru, are from rougher runs with fewer k-points, on the structure relaxed from parallel spins. With the full k-points, and relaxed only where that promised a gain, this state lies 0.3 meV per Ru below parallel spins. Relaxing this order promised next to no gain, so its structure is the one to which the parallel start relaxed. The order that is lowest in the list has no final run to set against this one, so the pattern of the opposed spins is in doubt. The list leaves out further states, from +283 up. In the list, the state at +270 is a metal.", "Without a U, the gap in r²SCAN of a compound with moments on an open d shell can be several times too narrow.", "The ground state leaves out spin–orbit coupling, which is strong on Ru, and can change or remove the moments, and with them the order and any gap."]}}